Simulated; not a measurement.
{"formula": "Ca2Ir3PtGa4", "space_group": "P-4m2", "property": "plasma frequency and Fermi velocity", "method": {"name": "r²SCAN", "program": "The DFT code and BoltzTraP2 26.3.1", "known_error": "In our tests on 28 metals, its plasma frequencies missed the measured ones by 13% in the median and were mostly too high, most of all in the magnets Fe and FeSn, at 1.7 and 2.6 times the measured."}, "notes": ["BoltzTraP2 interpolated the bands from 126 irreducible k-points. The sums over the Fermi surface are at 300 K, without spin–orbit coupling. The plasma frequency is Drude's, unscreened. All electrons are taken to have one mean free path λ, which isn't calculated. Correlations that make electrons heavier are left out."], "structure": {"cell": {"a": 4.201, "c": 10.316}, "sites": [["Ca", "2g", 0, 0.5, 0.2467], ["Ir", "1a", 0, 0, 0], ["Ir", "2g", 0, 0.5, 0.6313], ["Pt", "1b", 0.5, 0.5, 0], ["Ga", "1c", 0.5, 0.5, 0.5], ["Ga", "1d", 0, 0, 0.5], ["Ga", "2g", 0, 0.5, 0.869]], "relaxed_in": "r²SCAN", "starting_structure": "a calculated one from the Alexandria database"}, "values": {"plasma_frequency_eV": 4.18, "rms_fermi_velocity_1e5_m_per_s": 5.94, "resistivity_times_mean_free_path_1e-16_ohm_m2": 17.2, "lowest_plasma_frequency_eV": 3.27, "highest_plasma_frequency_eV": 4.56, "resistivity_times_mean_free_path_along_best_axis_1e-16_ohm_m2": 14.4, "resistivity_times_mean_free_path_along_worst_axis_1e-16_ohm_m2": 28.1}, "ground_state": {"method": "r²SCAN", "program": "dft", "energy_above_hull_meV_per_atom": 3, "magnetic_order": "none"}, "notes_on_the_results": {"notes": ["The plasma frequency is 4.56 eV in the ab plane and 3.27 along c, with a root mean square of 4.18. On their own k-mesh, these sums have 0.34 states per eV and atom at the Fermi level.", "The resistivity times λ is 14.4 × 10⁻¹⁶ Ω m² in the ab plane and 28.1 along c, with a harmonic mean of 17.2."]}, "run_times": {"this_property": ["r²SCAN single point with band energies (10 atoms, 256 k-points, bands at 50 k-points): 32 s on 4 vCPUs (AMD EPYC).", "r²SCAN single point with band energies, 2 runs (10 atoms, 256 k-points): 15 s (bands at 126 k-points) and 24 s (bands at 320 k-points) on 16 vCPUs (AMD EPYC).", "BoltzTraP2, band interpolation and Boltzmann transport, 2 runs (10 atoms, 9 bands): 6 s (50 irreducible k-points) and 7 s (126 irreducible k-points) on 4 vCPUs (AMD EPYC).", "Together these used 13 vCPU-minutes."]}}